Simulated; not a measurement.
{"formula": "Hf2FePtBi2", "space_group": "I-42d", "property": "elastic stiffness", "method": {"name": "r²SCAN, from the stresses under strains of about 1% with the atoms relaxed, at 0 K", "program": "dft", "known_error": "In our tests of r²SCAN on semiconductors and insulators without moments, the bulk modulus was typically 6% from the measured one (167 crystals), and the shear modulus 4%, mostly too high (57). The strained cells have tetrahedra with Blöchl's correction."}, "notes": ["The constants are the independent ones, in Voigt's notation, with x along a and y in the plane of a and b.", "The first three moduli are a polycrystal's, as Hill's means of Reuss's and Voigt's bounds, and they give the sound speeds and the Debye temperature. The hydrostatic bulk modulus is a single crystal's, in the limit of zero pressure. The minimum conductivity is Cahill's estimate of what vibrations alone would carry in the same solid fully disordered, at high temperature, and isn't the crystal's.", "An elastically stable crystal can still have unstable vibrations.", "The values leave out spin–orbit coupling.", "The remaining notes are on the crystal's structure and ground state.", "r²SCAN puts the magnetic metals Cr, Fe and Co too low in energy beside many of their compounds, so one that has been made can seem unstable, most of all where that element is among its competing phases.", "Without spin–orbit coupling, the gap in r²SCAN of a compound of Pb, Bi or Po can be far wider than the real one, as it is in PbTe and Bi₂Te₃."], "structure": {"cell": {"a": 6.345, "c": 12.552}, "sites": [["Hf", "8d", 0.2452, 0.25, 0.125], ["Fe", "4a", 0, 0, 0], ["Pt", "4b", 0, 0, 0.5], ["Bi", "8d", 0.773, 0.25, 0.125]], "relaxed_in": "r²SCAN", "starting_structure": "a calculated one from the Open Quantum Materials Database"}, "values": {"bulk_modulus_GPa": 135, "shear_modulus_GPa": 58.2, "young_modulus_GPa": 153, "poisson_ratio": 0.31, "elastically_stable": true, "elastic_constants_GPa": {"C11": 224, "C12": 94.5, "C13": 88.0, "C33": 229, "C44": 55.0, "C66": 48.5}, "density_g_per_cm3": 13.5, "hydrostatic_bulk_modulus_GPa": 135, "bulk_modulus_bounds_GPa": [135, 135], "shear_modulus_bounds_GPa": [57.7, 58.7], "universal_anisotropy_index": 0.09, "bulk_over_shear_modulus": 2.32, "young_moduli_along_x_y_z_GPa": [170, 170, 180], "linear_compressibilities_along_x_y_z_per_TPa": [2.46, 2.46, 2.48], "longitudinal_sound_speed_km_per_s": 3.97, "transverse_sound_speed_km_per_s": 2.08, "mean_sound_speed_km_per_s": 2.32, "debye_temperature_K": 251, "minimum_lattice_thermal_conductivity_W_per_m_K": 0.59}, "ground_state": {"method": "r²SCAN", "program": "dft", "energy_above_hull_meV_per_atom": 111, "magnetic_order": "none"}, "run_times": {"this_property": ["r²SCAN relaxation in a fixed cell for the elastic constants, 4 runs (12 atoms, 11×11×11 k-mesh): from 43 s to 2.6 min (both of those: 4 steps) on 16 vCPUs, summing to 5.5 min."]}}